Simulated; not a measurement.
{"formula": "CoPd12Pt3", "space_group": "P4/mmm", "property": "Bader charges", "method": {"name": "r²SCAN, with Bader's analysis of the density", "program": "our DFT code", "known_error": "In our tests on over 100 crystals, our DFT code's and VASP's mean charges of an element differed by 0.01 e in the median, and by about 0.3 e at most, in perchlorates, where our DFT code's match a calculation with all the electrons."}, "notes": ["Sites are numbered by element in the order of the structure's list, and are given only where an element's atoms differ by 0.05 e or more.", "A Bader charge is not an oxidation state: in a salt it's usually smaller, and in an alloy it also counts how the atoms share the space.", "Our own script averages the atoms' charges, and gives any maximum of the density on a bond between two like atoms of a non-metal or metalloid to those atoms.", "Electrons between the atoms, as in an electride, count as an atom's unless the density has a maximum there.", "The values leave out spin–orbit coupling.", "The remaining notes are on the crystal's structure and ground state.", "r²SCAN puts the magnetic metals Cr, Fe and Co too low in energy beside many of their compounds, so one that has been made can seem unstable, most of all where that element is among its competing phases.", "r²SCAN can give a metal moments that are too large, or that the real one lacks, and can choose the wrong order."], "structure": {"cell": {"a": 3.906, "c": 15.546}, "sites": [["Co", "1a", 0, 0, 0], ["Pd", "1c", 0.5, 0.5, 0], ["Pd", "1d", 0.5, 0.5, 0.5], ["Pd", "2h", 0.5, 0.5, 0.246], ["Pd", "4i", 0, 0.5, 0.1191], ["Pd", "4i", 0, 0.5, 0.3734], ["Pt", "1b", 0, 0, 0.5], ["Pt", "2g", 0, 0, 0.2471]], "relaxed_in": "r²SCAN", "starting_structure": "a calculated one from the Alexandria database"}, "values": {"mean_charges_e": {"Co": 0.59, "Pd": 0.01, "Pt": -0.23}, "charges_of_unlike_sites_e": {"Pd1": -0.16, "Pd2": 0.08, "Pd3": 0.06, "Pd4": -0.06, "Pd5": 0.08}, "mean_basin_volumes_Å3": {"Co": 10.9, "Pd": 14.6, "Pt": 17.0}}, "ground_state": {"method": "r²SCAN", "program": "our DFT code", "energy_above_hull_meV_per_atom": 21, "magnetic_order": "ferromagnetic"}, "run_times": {"this_property": ["Our DFT code, r²SCAN single point with Bader charges (16 atoms, 864 k-points, spin-polarised): 2.3 min on 16 vCPUs (Intel Xeon)."]}}